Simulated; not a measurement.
{"formula": "Zn2Al2S5", "space_group": "P2_1", "property": "piezoelectric response", "method": {"name": "r²SCAN, from the Berry phases and stresses of strained cells, the Born charges and the vibrations at Γ, at 0 K", "program": "dft", "known_error": "In our tests of r²SCAN on three crystals like wurtzite, d₃₃ was 2 to 20% from the measured one, and a soft crystal's coefficients, or those whose electrons' and atoms' parts largely cancel, can be much further off."}, "notes": ["The coefficients are the independent ones of one domain, in Voigt's notation, with x along a and y in the plane of a and b. e is for a held strain, and d for a free crystal. Both change sign in the inverted crystal.", "The remaining notes are on the crystal's structure and ground state.", "The gap in r²SCAN is typically 20 to 30% too narrow, by our tests."], "values": {"largest_longitudinal_e_C_per_m2": 0.25, "largest_longitudinal_d_pC_per_N": 2.8, "largest_shear_d_pC_per_N": 5.3, "size_of_hydrostatic_d_pC_per_N": 0.1, "largest_longitudinal_g_mV_m_per_N": 40.3, "largest_thickness_coupling_k2_percent": 0.9, "largest_shear_thickness_coupling_k2_percent": 1.0, "largest_clamped_film_e31f_C_per_m2": 0.22, "largest_harvesting_figure_GPa": 0.7, "e_C_per_m2": {"e14": 0.0, "e16": 0.12, "e21": 0.11, "e22": -0.25, "e23": 0.12, "e25": 0.0, "e34": 0.13, "e36": 0.01}, "d_pC_per_N": {"d14": 0.0, "d16": 5.0, "d21": 1.3, "d22": -2.8, "d23": 1.4, "d25": 0.0, "d34": 5.1, "d36": 0.5}, "elastic_constants_GPa": {"C11": 91.7, "C12": 18.9, "C13": 29.5, "C22": 108, "C23": 17.6, "C33": 91.6, "C44": 25.1, "C55": 27.6, "C66": 24.8, "C15": 0.1, "C25": 0.1, "C35": 0.0, "C46": -0.1}}, "structure": {"cell": {"a": 6.508, "b": 6.148, "c": 9.895, "beta": 109.16}, "sites": [["Zn", "2a", 0.0304, 0, 0.3893], ["Zn", "2a", 0.2388, 0.9863, 0.8077], ["Al", "2a", 0.1614, 0.4996, -0.0001], ["Al", "2a", 0.3712, 0.4972, 0.3968], ["S", "2a", 0.0406, 0.6156, 0.4009], ["S", "2a", 0.1639, 0.1299, 0.0037], ["S", "2a", 0.2433, 0.6119, 0.8091], ["S", "2a", 0.3758, 0.1286, 0.4057], ["S", "2a", 0.4276, 0.6228, 0.1983]], "relaxed_in": "r²SCAN", "starting_structure": "a calculated one from the Materials Project"}, "ground_state": {"method": "r²SCAN", "program": "dft", "energy_above_hull_meV_per_atom": 15, "magnetic_order": "none"}, "notes_on_the_results": {"notes": ["The longitudinal e is largest in size along b, at −0.25 C/m². Of that, +0.58 comes from the electrons with the atoms held, and −0.83 from the atoms' shifts.", "A plate's most nearly longitudinal thickness vibration has a coupling k² of up to 0.9%, with the plate's normal along b. Along it, the static permittivity with the cell held is 7.8, and the stiffness against stretching is 108 GPa. A shear thickness vibration's k² is up to 1.0%, with the normal along (x, y, z) = (0.64, 0.00, 0.77). Its motion is along (x, y, z) = (0.00, 1.00, 0.00), with an e of 0.13 C/m² in size and a stiffness at zero field of 24.9 GPa. The static permittivity along that normal is 7.5.", "In a film that its substrate holds in the plane, the transverse coefficient e₃₁,f, which is the charge on its faces for a stretch in the plane, is up to 0.22 C/m² in size, with the film's normal along (x, y, z) = (0.59, 0.44, 0.68). With that normal, e₃₁,f is −0.22 C/m² for a stretch along (x, y, z) = (−0.31, 0.90, −0.32), against +0.01 for one across that. Of the −0.22, +0.50 comes from the electrons with the atoms held, and −0.72 from the atoms' shifts. The harvesting figure e₃₁,f²/ε is up to 0.70 GPa, with the normal along (x, y, z) = (0.57, 0.44, 0.69), where the film's relative permittivity is 7.6.", "In size, the largest longitudinal d is 2.8 pC/N, along b. The largest voltage coefficient g of a plate with electrodes on its faces, which is d over the free crystal's permittivity, both along its normal, is 40.3 mV m/N, along b. The largest shear coefficient of any cut is 5.3 pC/N in size, with the field along (x, y, z) = (0.68, 0.00, 0.73), and the shear in a plane that contains the field. The hydrostatic coefficient, which is the polarisation that an equal pressure on all sides gives, is 0.1 pC/N in size. For a field along the polar axis, in whichever sense gives the larger result, the least of the three principal strain coefficients is −1.4 pC/N."]}, "run_times": {"this_property": ["r²SCAN DFPT Γ-point phonons, permittivity and Born charges with their ground state (18 atoms, 24 k-points, further k-points of its own for the field's response): 4.8 min on 4 vCPUs (Intel Xeon Platinum 8259CL).", "r²SCAN single point with Berry-phase polarisation, 5 runs (18 atoms, 48 k-points): 26 to 54 s each on 4 vCPUs (Intel Xeon), summing to 2.7 min.", "r²SCAN single point with Berry-phase polarisation, 4 runs (18 atoms, 48 k-points): 8 to 14 s each on 16 vCPUs, summing to 43 s.", "Together these used 41 vCPU-minutes."]}}